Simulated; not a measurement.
{"formula": "Ti2Pd8Au", "space_group": "C2/m", "property": "relaxed structure and formation energy", "method": {"name": "r²SCAN", "program": "dft", "known_error": "On alloys and other crystals with few anions or none in our tests, it missed measured formation enthalpies by 0.05 eV per atom and volumes by 1.5% on average. Its competing phases and elements may have used any of our builds. Put on one zero, their energies agreed within 0.13 meV per atom in nine of ten, but about one magnetic run in fifty ended in another state."}, "notes": ["A learned potential took the relaxation's first steps, and DFT finished it. No distortion of lower symmetry was looked for, except any that an order of spins or orbitals brings, so the crystal may be unstable against one.", "The values with spin–orbit coupling rest on a further run, with no atom moved. All the others leave it out.", "The hull is built from a list of measured and predicted phases of these elements, in the same method. Most of those were relaxed by a learned potential and then loosely by DFT, which in a few left the potential's cell as it was.", "In our tests the cohesive energies of 22 transition metals missed by 0.4 eV per atom on average, and a compound carries its elements' errors in proportion.", "The states at the Fermi level are averaged over about 0.1 eV.", "A label such as Pd1 counts that element's sites, in the structure's order.", "The formation energy is relative to ω-Ti (lower in r²SCAN than its usual form), fcc Pd (ferromagnetic in r²SCAN, unlike the real metal; the moments lower that metal by about 10 meV per Pd atom) and fcc Au.", "Our list of phases has no other structure of this formula, so none was compared."], "values": {"formation_energy_eV_per_atom": -0.464, "energy_above_hull_meV_per_atom": 64, "cohesive_energy_eV_per_atom": 4.61, "band_gap_eV": 0.0, "states_at_fermi_level_per_eV_per_atom": 0.58, "unenhanced_sommerfeld_coefficient_mJ_per_K2_per_mol_of_atoms": 1.37, "density_g_per_cm3": 11.32, "volume_Å3_per_atom": 15.25, "magnetic_order": "none", "formation_energy_with_spin_orbit_eV_per_atom": -0.463, "band_gap_with_spin_orbit_eV": 0.0, "states_at_fermi_level_with_spin_orbit_per_eV_per_atom": 0.58, "dimensions_of_bonding": 3, "is_polar": false, "nearest_neighbours_Å": {"Ti–Pd": 2.57, "Pd–Au": 2.75}, "neighbours": {"Ti": "10 Pd at 2.57 to 2.87 Å and 2 Ti at 3.17 Å [cuboctahedron]", "Pd1": "3 Ti (2 at 2.65 and 1 at 2.87 Å), 8 Pd at 2.74 to 3.01 Å and 1 Au at 2.84 Å [cuboctahedron]", "Pd2": "3 Ti (1 at 2.64 and 2 at 2.68 Å), 8 Pd at 2.72 to 2.86 Å and 1 Au at 2.75 Å [cuboctahedron]", "Pd3": "3 Ti (2 at 2.65 and 1 at 2.74 Å), 7 Pd at 2.72 to 3.01 Å and 2 Au at 2.91 Å [cuboctahedron]", "Pd4": "1 Ti at 2.57 Å, 9 Pd at 2.75 to 3.01 Å and 2 Au at 2.83 Å [cuboctahedron]", "Au": "12 Pd at 2.75 to 2.91 Å [cuboctahedron]"}, "shortest_distances_of_other_pairs_Å": {"Ti–Au": 3.89, "Au–Au": 3.94}, "lowest_mixture_of_other_formulas": [{"formula": "Ti4Pd15Au", "space_group": "P4/mmm", "share_of_atoms": 0.682, "formation_energy_eV_per_atom": -0.567, "structure_is_from": "Alexandria"}, {"formula": "Ti2Pd9Au", "space_group": "P4/mmm", "share_of_atoms": 0.227, "formation_energy_eV_per_atom": -0.499, "structure_is_from": "Alexandria"}, {"formula": "TiPd6Au5", "space_group": "Cmmm", "share_of_atoms": 0.091, "formation_energy_eV_per_atom": -0.308, "structure_is_from": "Alexandria"}], "energy_above_that_mixture_meV_per_atom": 64}, "structure": {"cell": {"a": 14.043, "b": 3.938, "c": 6.353, "beta": 107.27}, "sites": [["Ti", "4i", 0.2811, 0, 0.3359], ["Pd", "4i", 0.1004, 0, 0.4602], ["Pd", "4i", 0.1804, 0, 0.9121], ["Pd", "4i", 0.3501, 0, 0.7879], ["Pd", "4i", 0.4544, 0, 0.2755], ["Au", "2a", 0, 0, 0]], "relaxed_in": "r²SCAN", "before_relaxation": {"source": "a calculated one from the Alexandria database", "space_group": "C2/m", "cell": {"a": 14.152, "b": 3.981, "c": 6.404, "beta": 107.27}, "sites": [["Ti", "4i", 0.2807, 0, 0.3362], ["Pd", "4i", 0.1005, 0, 0.4606], ["Pd", "4i", 0.1806, 0, 0.912], ["Pd", "4i", 0.35, 0, 0.7877], ["Pd", "4i", 0.4544, 0, 0.2756], ["Au", "2a", 0, 0, 0]]}}, "notes_on_the_results": {"notes": ["No lower state came from starting with parallel or opposed spins."]}, "run_times": {"relaxation_and_ground_state": ["The learned potential PET-MAD, first guess at the structure, which DFT may not use (11 atoms): 13 s on 4 vCPUs (AMD EPYC).", "r²SCAN single point, 5 runs (11 atoms): from 11 s (72 k-points, spin-polarised) to 15 s (192 k-points, light settings) on 4 vCPUs (AMD EPYC), summing to 60 s.", "r²SCAN single point, 9 runs: from 8 s (11 atoms, 200 k-points, spin-polarised, light settings) to 67 s (22 atoms, 96 k-points, spin-polarised, light settings) on 16 vCPUs, summing to 3.6 min.", "r²SCAN relaxation, 2 runs (11 atoms): 14 s (243 k-points, 7 steps) and 18 s (600 k-points, 4 steps) on 16 vCPUs (AMD EPYC).", "r²SCAN single point with band energies (11 atoms, 288 k-points, bands at 348 k-points): 20 s on 16 vCPUs (AMD EPYC).", "r²SCAN single point with density of states (11 atoms, 135 k-points, 1,080-point k-mesh for the density of states): 9 s on 16 vCPUs (AMD EPYC).", "r²SCAN+SOC single point with density of states (11 atoms, 135 k-points, 1,080-point k-mesh for the density of states): 50 s on 16 vCPUs (AMD EPYC).", "Together these used 92 vCPU-minutes."]}}